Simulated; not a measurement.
{"formula": "Au2MnIn", "space_group": "Fm-3m", "property": "magnetocrystalline anisotropy and orbital moments", "method": {"name": "r²SCAN with spin–orbit coupling, by second variation with a local stand-in for r²SCAN's exchange–correlation kernel in the spins' response", "program": "dft", "known_error": "We haven't tested its orbital moments against measurements."}, "notes": ["Orbital moments are means over a site's atoms, within atomic spheres, in second variation, and positive where parallel to the atom's spin.", "The finest k-mesh has 512 points, with 52 empty bands and a smearing of 0.1 eV.", "The remaining notes are on the crystal's structure and ground state.", "r²SCAN can give a metal moments that are too large, or that the real one lacks, and can choose the wrong order."], "caution": "The crystal's structure or ground state is in some doubt; see the notes after the results.", "structure": {"cell": {"a": 6.604}, "sites": [["Au", "8c", 0.25, 0.25, 0.25], ["Mn", "4a", 0, 0, 0], ["In", "4b", 0.5, 0.5, 0.5]], "relaxed_in": "r²SCAN", "starting_structure": "a calculated one from the Alexandria database"}, "values": {"anisotropy_constant_MJ_per_m3": null, "spin_magnetisation_T": 0.7, "orbital_moments_μB": {"spins along a": {"Mn": -0.012}}}, "ground_state": {"method": "r²SCAN", "program": "dft", "energy_above_hull_meV_per_atom": 67, "magnetic_order": "ferromagnetic", "kind_of_order_is_decided_in_this_method": false}, "notes_on_the_results": {"notes": ["Spin–orbit coupling is added to the collinear state by second variation. In r²SCAN the spin moments within atomic spheres are Mn 4.27, In −0.03 μB.", "The crystal and its order are cubic, so to second order in the coupling no direction is favoured. The fourth-order constant that is left isn't calculated. In a metal it is usually some hundredths of a MJ/m³, but can be much more where an atom has a large orbital moment.", "The remaining notes are on the crystal's structure and ground state.", "The magnetic order is undecided, since the lowest states are too close to rank with confidence."]}, "run_times": {"this_property": ["r²SCAN single point with force-theorem magnetic anisotropy (4 atoms, 8×8×8 k-mesh, spin-polarised): 25 s on 4 vCPUs (Intel Xeon)."]}}